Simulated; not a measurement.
{"property": "XPS core-level shifts at a defect", "host": "zinc-blende GaAs", "formula": "GaAs", "space_group": "F-43m", "defect": "an interstitial H next to an interstitial H", "symbol": "H_i–H_i(0)", "charge": 0, "series": ["Core-level shifts of the host's atoms around an interstitial guest next to an interstitial H in zinc-blende GaAs"], "method": "Every value is calculated by DFT, and not measured, in the plane-wave PAW program VASP 6.6.1. The cell has 216 sites, on a lattice from r²SCAN in our DFT code, with one mean-value k-point, a cutoff of 410 eV, a finer grid for the density than usual and the PAW files As_GW, Ga_GW and H. The Ga that gets a hole has Ga_d_GW instead, whose d shell is in the valence, both with the hole and without, but not in the relaxation or the table of atoms. The start is the lowest state of this charge in an earlier search of many sites, shapes and spins, in r²SCAN and HSE06. Its relaxation is in the meta-GGA r²SCAN, as a closed shell. That state's bonds, charges and core levels are used to choose at most three atoms, within 5.5 Å of the defect. On that structure, r²SCAN, the screened hybrid HSE06 and the GGA PBEsol give each one's binding energy as the difference of two total energies (ΔSCF), without and with a whole core hole. Its electron leaves the cell, the valence electrons relax, and the atoms and the other core electrons are held. The hole has no spin, and there is no spin–orbit coupling. Such an energy holds a constant of the PAW file, so only its shift is given, from a reference in the same supercell. Our own code aligns each cell with the perfect one by its far atoms' core levels, and takes out the potential of a charged defect's images, as Kumagai and Oba's point charges (Phys. Rev. B 89, 195205) in the crystal's calculated static permittivity. Bader charges are from critic2, with the smooth valence density summed in the whole density's basins, so they can differ from all-electron ones. The warm-ups start from neutral atoms' density, which in a charged cell draws a harmless warning from VASP's mixer (BRMIX).", "definitions": "A positive shift is to a higher binding energy. It's that between two peaks of one sample, with one Fermi level, in the limit of few defects. A defect that moves the Fermi level also moves all the peaks together, which isn't counted. A charged defect's own potential is counted, with no screening by free carriers or by a nearby defect of the other sign. The initial-state part is from the Kohn–Sham core level in the ground state, and the screening part is the rest, which is negative where the electrons screen the hole better than at the reference. The final state is the one that an SCF with a closed shell reached, and there are no satellites, widths or intensities. Few atoms lie beside a dilute defect, so a shift doesn't show that its peak could be seen. A small v is a vacancy.", "lab_check": "This method missed its lab check, whose mark was a mean miss of 25%. On 36 shifts of a host's atom with one or two known bonds changed, r²SCAN's mean miss was 0.63 eV, or 56% of the measured shifts' mean size (59% in HSE06 and 52% in PBEsol). Of the 34 that were measured at 0.3 eV or more, it gave 33 the right sign and 1 almost no shift, but it gave the smaller shift of Si–H in silicon the wrong sign. All are lines of O, C, Si, Ge or As, so no metal's line was checked, and none was measured at a lone defect in a bulk crystal. They are of the same bond at a surface, at an interface or in a film, where its strain, screening and charge differ. Our shift was too large in 13 of the 14 where our defect was charged (mostly O–H), and too small in 15 of the 22 where it was neutral. On 6 shifts between two forms of a guest, mostly in heavily doped or implanted samples, r²SCAN's mean miss was 2.55 eV (89%), with every sign right. Most of that miss is from two shifts in SiO₂ between forms of opposite charge, which it made about 2.5 times too large.", "known_error": "In our tests in r²SCAN, a cell about twice as large moved 35 shifts at 16 charged defects by a mean 0.02 eV (1.5% of their mean size) and at most 0.08, and 12 shifts at 6 neutral ones by a mean 0.04 eV (6%) and at most 0.15, at a deep defect in silicon. A cutoff of 600 eV with harder PAW files for the light elements moved 20 shifts by a mean 0.01 eV (0.7%). Like atoms' core levels in the perfect cells differ by up to 0.04 eV, and mostly by under 0.01, so a shift of under 0.1 eV means little. Searching 61 defects again, with three times the random moves, found a lower state at 7 of their 183 stable charges (4%).", "notes": ["H has no core level.", "With one k-point, atoms that should be alike beside a deep defect in silicon can differ in their places and shifts, and the most shifted of them is the one given. This host's narrow gap probably gives it the same error.", "This PAW file for As freezes the shallow 3d shell that holds the hole, which can put its shifts off, above all beside O or F. "], "lines": [{"line": "As 3d", "atom": "As10", "which": "of the As at and around the defect, the one with the largest initial-state shift, which is on or near a site of its own, 2.8 Å from the nearest part of the defect", "neighbours_in_r²SCAN": "4 Ga at 2.45 to 2.48 Å", "Bader_charge_in_r²SCAN_e": -0.66, "against": "the line of As in the perfect crystal", "shift_eV": {"r²SCAN": -0.04, "HSE06": -0.04, "PBEsol": -0.04}, "agreement_between_methods": "The three methods agree that it's within 0.1 eV of zero. They span 0.00 eV.", "parts_in_r²SCAN_eV": {"initial_state": -0.03, "screening": -0.01}, "alignment_and_images_included_in_r²SCAN_eV": 0.01, "reference_sites_in_r²SCAN": [{"neighbours": "4 Ga at 2.45 Å", "Bader_charge_e": -0.67}]}, {"line": "Ga 2p", "atom": "Ga6", "which": "of the Ga at and around the defect, the one with the largest initial-state shift, which is on or near a site of its own, 2.3 Å from the nearest part of the defect", "neighbours_in_r²SCAN": "4 As at 2.44 to 2.49 Å", "Bader_charge_in_r²SCAN_e": 0.68, "against": "the line of Ga in the perfect crystal", "shift_eV": {"r²SCAN": 0.0, "HSE06": 0.0, "PBEsol": -0.01}, "agreement_between_methods": "The three methods agree that it's within 0.1 eV of zero. They span 0.01 eV.", "parts_in_r²SCAN_eV": {"initial_state": 0.0, "screening": 0.0}, "alignment_and_images_included_in_r²SCAN_eV": 0.01, "reference_sites_in_r²SCAN": [{"neighbours": "4 As at 2.45 Å", "Bader_charge_e": 0.67}]}], "structure_in_r²SCAN": {"shape": "One H lies between the sites, with 1 H at 0.75 Å, 2 Ga at 2.28 to 2.34 Å and 1 As at 2.48 Å. One H lies between the sites, with 1 H at 0.75 Å, 3 Ga at 2.31 to 2.67 Å and 1 As at 2.48 Å. Those two atoms are 0.75 Å apart.", "largest_force_eV_per_Å": 0.01, "triplet_above_the_closed_shell_at_this_structure_and_k_point_eV": 1.54, "nearest_and_most_shifted_atoms": {"columns": "atom, x, y and z (Å from the defect's middle), Bader charge (e), and initial-state shift (eV; As 3d and Ga 2p) from its own site in the perfect crystal, or for one of the defect's own atoms from its reference. The initial-state shifts of Ga are rough here, with the d shell frozen, which has moved them by up to 0.6 eV, or more than their size", "rows": ["H1 0.040 0.370 0.041 -0.05 –", "H2 -0.040 -0.370 -0.041 -0.05 –", "Ga3 1.464 1.439 1.464 +0.68 +0.04", "Ga4 1.462 -1.434 -1.438 +0.68 +0.04", "Ga5 -1.438 -1.433 1.462 +0.68 +0.04", "Ga6 -1.436 1.434 -1.437 +0.68 +0.04", "As7 0.011 -2.845 0.011 -0.67 +0.01", "As8 0.012 2.848 0.012 -0.66 +0.01", "As9 0.012 0.001 -2.845 -0.66 -0.03", "As10 -2.844 0.002 0.012 -0.66 -0.03", "As11 0.012 0.002 2.865 -0.66 -0.03", "As12 2.865 0.002 0.012 -0.66 -0.03", "Ga13 -1.408 -4.253 -1.408 +0.67 -0.01", "Ga14 -1.408 4.254 1.432 +0.67 +0.00", "Ga15 1.432 4.255 -1.408 +0.67 +0.00", "Ga16 1.431 -4.252 1.432 +0.67 +0.00"]}, "primitive_cell_Å": ["2.8340 -2.8341 0.0000", "-2.8340 0.0000 -2.8340", "2.8340 2.8341 0.0000"], "supercell_matrix": [[3, 6, 3], [3, 0, 3], [3, 0, -3]], "nearest_image_Å": 17}, "run_times": ["r²SCAN relaxation in VASP, with core levels and a triplet's single point (218 atoms): 1,021 s on 16 vCPUs (AMD EPYC).", "r²SCAN relaxation of the perfect cell in VASP, with core levels (216 atoms): 655 s on 16 vCPUs (AMD EPYC).", "r²SCAN single points without a core hole and with each, in VASP, from a semilocal warm-up, 4 runs (216 to 218 atoms): 730 to 1,392 s each on 16 vCPUs (AMD EPYC).", "HSE06 single point without a core hole, in VASP, from a semilocal warm-up, 4 runs (216 to 218 atoms): 1,531 to 2,594 s each on 16 vCPUs (AMD EPYC).", "HSE06 single point with a core hole, in VASP, from a semilocal warm-up, 4 runs (216 to 218 atoms): 1,613 to 2,787 s each on 16 vCPUs (AMD EPYC, Intel Xeon).", "PBEsol single points without a core hole and with each, in VASP, from a semilocal warm-up, 4 runs (216 to 218 atoms): 319 to 630 s each on 16 vCPUs (AMD EPYC, Intel Xeon).", "PBEsol single point without a core hole, in VASP, from a semilocal warm-up (216 atoms): 140 s on 16 vCPUs (Intel Xeon).", "r²SCAN single point in VASP, and its Bader charges in critic2, 2 runs (216 to 218 atoms): 971 to 976 s each on 16 vCPUs (AMD EPYC, Intel Xeon)."]}